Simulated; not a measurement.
{"material": "amorphous Dy₀.₈Si₀.₂O₁.₆ on SiGe", "family": "amorphous insulators on silicon, germanium and other cubic channels", "design": {"channel": "SiGe", "host": "Dy", "guest": "Si", "share": 0.2, "nitrogen": 0}, "what": "one periodic stack of amorphous Dy₀.₈Si₀.₂O₁.₆ and SiGe(001), with two interfaces", "formula": "Dy36Ge44O88Si53", "method": "A stack is periodic, with two abrupt interfaces on SiGe(001), and has no native oxide, interlayer, hydrogen or fixed charge. The insulator has just enough extra anions to take the electrons of the faces' cut bonds. The channel is an unstrained, ordered cell of eight atoms, and not a random alloy. The insulator was melted and quenched between the faces by the learned potential PET-MAD, with every mass set to 25 u, under restraints that keep the channel whole, its back bonds free of anions, the anions apart and the film unpolarised. Then r²SCAN relaxed it for up to about eight steps at one k-point, with the channel's inner planes held, and lined up the two sides by the potentials at their atoms. The insulator's edges are medians over 6 cells of the glass alone, which PET-MAD quenched and r²SCAN relaxed. They are from PBE0 with 1/ε∞ of exact exchange, in one snapshot of PET-MAD's zero-point and 300 K vibrations. The channel's edges are HSE06's at r²SCAN's lattice, with the valence edge raised as spin–orbit coupling raises r²SCAN's. The code is our DFT code, but for the channel's lattice and spin–orbit shift and the glass's ε∞, which are VASP's.", "check_against_measurements": {"summary": "This method failed its check, against internal photoemission from one group on 12 channels and photoemission from seven groups on silicon. Between channels, a change in the insulator's conduction edge over the channel's valence edge was 0.68 eV off (root mean square), where 0.5 was allowed and predicting no change gives 0.70. A change of insulator was 0.69 eV off for electrons, against 0.64, and 0.87 for holes, against 0.92. Without silica, both were about twice as far off as predicting no change. Against internal photoemission, the conduction edges of insulators other than silica lay 0.5 eV too low on silicon, on average, and 0.5 eV too high on germanium. Barriers for holes were 0.7 eV too high on average, and Al₂O₃'s and HfO₂'s on silicon 0.9 to 2.3 eV too high. Nine of the alloy channels weren't compared, SiGe among them. The channel's gap, which the barrier for electrons subtracts, is unchecked, as are the density, the permittivity and the bonds.", "properties": {}}, "known_limit": "Where our DFT code holds a lanthanide's 4f shell in the core, it uses pslibrary's PAW files with an added f projector. That projector was set by agreement with VASP, so a repeat in VASP isn't wholly independent.", "caveats": ["The potential feels no long-range field, and it sets where the ions near the interface end up, and so the interface's dipole. Melting eight pairs again in r²SCAN moved their mean barriers by up to 0.7 eV, and the standard errors leave that out.", "A stack has a gap if r²SCAN gives it over 0.3 eV at its one k-point. The others are averaged in, and the mean is unsound if they are the majority.", "The learned potential treated Dy as Y. DFT has Dy with its 4f shell in the core, so the edges leave out any 4f levels.", "By our own rule, a cell is partly crystallised if its cations' strongest Bragg peak is over half a perfect crystal's. Glassy ones have 0.15 to 0.4 of it, and some lie between.", "The hybrid's gaps of these glasses can miss those of real films by about 2 eV either way. Silica's is 9.9 eV against a measured 8.9 (Afanas'ev and Stesmans, 2000)."], "this_stack": {"electron_barrier_ev": 2.581, "hole_barrier_ev": 2.659, "r2scan_gap_at_one_k_point_ev": 0.836}, "mean_of_all_stacks": {"electron_barrier_ev": 2.216, "hole_barrier_ev": 3.025, "percent_with_a_gap": 90.0}, "partly_crystallised": false, "strongest_bragg_peak_of_the_cations": 0.275, "mean_atom_of_the_channel_faces": {"bonds_to_insulator_anions": 2.062, "bonds_to_insulator_cations": 0.0, "bonds_along_the_face": 0.0, "share_with_under_four_bonds": 0.0}, "largest_force_left_ev_angstrom": 0.057, "quench_ps": 13.8, "structure_from_learned_potential": {"lattice_angstrom": [[11.106, 0.0, 0.0], [0.0, 11.106, 0.0], [0.0, 0.0, 32.456]], "sites_fractional": [["Si", 0.0245, 0.0174, 0.4203], ["Ge", 0.2425, 0.2229, 0.4259], ["Si", 0.0352, 0.5229, 0.4282], ["Ge", 0.2307, 0.7497, 0.4169], ["Si", 0.5349, 0.0067, 0.4368], ["Ge", 0.7387, 0.225, 0.4362], ["Si", 0.5352, 0.5116, 0.4545], ["Ge", 0.747, 0.7342, 0.4319], ["Si", 0.1309, 0.3782, 0.3858], ["Ge", 0.3942, 0.1126, 0.3874], ["Si", 0.115, 0.8806, 0.3757], ["Ge", 0.3995, 0.6213, 0.3888], ["Si", 0.614, 0.3801, 0.3966], ["Ge", 0.8822, 0.1359, 0.3855], ["Si", 0.6295, 0.8762, 0.3887], ["Ge", 0.8828, 0.6182, 0.3868], ["Si", 0.0065, 0.2569, 0.3425], ["Ge", 0.2553, 0.0041, 0.3407], ["Si", 0.9952, 0.7451, 0.3402], ["Ge", 0.2579, 0.5077, 0.3438], ["Si", 0.5066, 0.2536, 0.346], ["Ge", 0.7515, 0.0034, 0.3442], ["Si", 0.5062, 0.7542, 0.3434], ["Ge", 0.7425, 0.4946, 0.3465], ["Si", 0.1223, 0.125, 0.2994], ["Ge", 0.3778, 0.375, 0.2994], ["Si", 0.1223, 0.625, 0.2994], ["Ge", 0.3778, 0.875, 0.2994], ["Si", 0.6223, 0.125, 0.2994], ["Ge", 0.8778, 0.375, 0.2994], ["Si", 0.6223, 0.625, 0.2994], ["Ge", 0.8778, 0.875, 0.2994], ["Si", 0.0027, 0.0, 0.2566], ["Ge", 0.2472, 0.25, 0.2566], ["Si", 0.0027, 0.5, 0.2566], ["Ge", 0.2472, 0.75, 0.2566], ["Si", 0.5027, 0.0, 0.2566], ["Ge", 0.7472, 0.25, 0.2566], ["Si", 0.5027, 0.5, 0.2566], ["Ge", 0.7472, 0.75, 0.2566], ["Si", 0.1223, 0.375, 0.2139], ["Ge", 0.3778, 0.125, 0.2139], ["Si", 0.1223, 0.875, 0.2139], ["Ge", 0.3778, 0.625, 0.2139], ["Si", 0.6223, 0.375, 0.2139], ["Ge", 0.8778, 0.125, 0.2139], ["Si", 0.6223, 0.875, 0.2139], ["Ge", 0.8778, 0.625, 0.2139], ["Si", 0.0027, 0.25, 0.1711], ["Ge", 0.2472, 0.0, 0.1711], ["Si", 0.0027, 0.75, 0.1711], ["Ge", 0.2472, 0.5, 0.1711], ["Si", 0.5027, 0.25, 0.1711], ["Ge", 0.7472, 0.0, 0.1711], ["Si", 0.5027, 0.75, 0.1711], ["Ge", 0.7472, 0.5, 0.1711], ["Si", 0.1223, 0.125, 0.1283], ["Ge", 0.3778, 0.375, 0.1283], ["Si", 0.1223, 0.625, 0.1283], ["Ge", 0.3778, 0.875, 0.1283], ["Si", 0.6223, 0.125, 0.1283], ["Ge", 0.8778, 0.375, 0.1283], ["Si", 0.6223, 0.625, 0.1283], ["Ge", 0.8778, 0.875, 0.1283], ["Si", 0.0036, 0.0011, 0.0866], ["Ge", 0.2498, 0.2495, 0.081], ["Si", 0.0085, 0.498, 0.0848], ["Ge", 0.247, 0.7506, 0.0865], ["Si", 0.496, 0.0102, 0.0849], ["Ge", 0.7425, 0.2565, 0.0877], ["Si", 0.5094, 0.4976, 0.0851], ["Ge", 0.7493, 0.7476, 0.0836], ["Si", 0.132, 0.385, 0.0383], ["Ge", 0.3808, 0.1309, 0.0331], ["Si", 0.118, 0.8737, 0.0437], ["Ge", 0.3959, 0.6372, 0.0469], ["Si", 0.6308, 0.3774, 0.0398], ["Ge", 0.8871, 0.1444, 0.0501], ["Si", 0.6251, 0.8902, 0.0463], ["Ge", 0.8894, 0.6215, 0.041], ["Si", 0.9957, 0.2615, 0.0022], ["Ge", 0.257, 0.966, 0.9955], ["Si", 0.0236, 0.7323, 0.9985], ["Ge", 0.2625, 0.5378, 0.9997], ["Si", 0.5406, 0.2406, 0.993], ["Ge", 0.747, 0.0345, 0.009], ["Si", 0.4935, 0.7846, 0.004], ["Ge", 0.7842, 0.4789, 0.9953], ["Dy", 0.2479, 0.876, 0.5851], ["Dy", 0.1952, 0.3805, 0.603], ["Dy", 0.6873, 0.064, 0.8194], ["O", 0.1476, 0.4791, 0.8306], ["O", 0.3434, 0.7622, 0.5367], ["O", 0.2317, 0.8229, 0.4659], ["O", 0.1289, 0.9724, 0.5376], ["O", 0.6765, 0.7153, 0.8879], ["O", 0.1335, 0.9609, 0.6285], ["O", 0.9315, 0.7571, 0.8334], ["O", 0.1004, 0.9308, 0.772], ["O", 0.5875, 0.4485, 0.4972], ["O", 0.7066, 0.8503, 0.657], ["Dy", 0.3632, 0.5189, 0.8282], ["Dy", 0.3988, 0.3916, 0.7064], ["Dy", 0.712, 0.8534, 0.7244], ["Dy", 0.5492, 0.7986, 0.8318], ["O", 0.6785, 0.1104, 0.6661], ["O", 0.4876, 0.2188, 0.7192], ["O", 0.3425, 0.567, 0.9528], ["Si", 0.0744, 0.5022, 0.8735], ["O", 0.4245, 0.8239, 0.6144], ["Dy", 0.3978, 0.3519, 0.5174], ["O", 0.3169, 0.4966, 0.7581], ["Dy", 0.679, 0.8931, 0.922], ["O", 0.333, 0.3136, 0.8284], ["O", 0.1776, 0.6921, 0.6056], ["O", 0.0, 0.5404, 0.624], ["Dy", 0.0342, 0.7283, 0.776], ["O", 0.8857, 0.0478, 0.6318], ["O", 0.4728, 0.2017, 0.8814], ["O", 0.7661, 0.2229, 0.5945], ["O", 0.8699, 0.997, 0.5494], ["O", 0.9705, 0.7258, 0.5639], ["Dy", 0.8731, 0.6735, 0.8986], ["Dy", 0.7991, 0.8607, 0.6015], ["Si", 0.6373, 0.563, 0.6945], ["O", 0.1371, 0.0968, 0.4417], ["O", 0.7991, 0.2369, 0.4878], ["O", 0.4003, 0.7013, 0.883], ["O", 0.4999, 0.6185, 0.6892], ["Dy", 0.9701, 0.098, 0.7683], ["O", 0.7533, 0.528, 0.9444], ["O", 0.0137, 0.5591, 0.7395], ["O", 0.8159, 0.9894, 0.9629], ["O", 0.1484, 0.6562, 0.9868], ["Dy", 0.4188, 0.05, 0.7436], ["O", 0.6702, 0.7307, 0.5607], ["O", 0.4981, 0.1391, 0.8035], ["O", 0.3992, 0.8862, 0.7898], ["O", 0.8932, 0.351, 0.9784], ["Dy", 0.5158, 0.8458, 0.5487], ["Si", 0.7925, 0.1569, 0.6396], ["O", 0.5185, 0.2043, 0.5462], ["O", 0.7182, 0.6545, 0.7231], ["O", 0.6979, 0.2802, 0.8915], ["O", 0.6666, 0.8955, 0.7893], ["O", 0.3149, 0.4673, 0.6489], ["O", 0.3932, 0.5179, 0.4702], ["O", 0.9596, 0.7676, 0.9559], ["O", 0.0177, 0.2981, 0.5755], ["O", 0.5253, 0.3149, 0.95], ["Dy", 0.1333, 0.4162, 0.7626], ["O", 0.305, 0.245, 0.569], ["O", 0.2866, 0.0946, 0.843], ["O", 0.0436, 0.1086, 0.7063], ["O", 0.8229, 0.4618, 0.5508], ["O", 0.5242, 0.9214, 0.7119], ["O", 0.0967, 0.382, 0.9011], ["Dy", 0.5416, 0.5987, 0.9197], ["Dy", 0.7034, 0.1217, 0.5409], ["Si", 0.4025, 0.1863, 0.8374], ["O", 0.5769, 0.7499, 0.9649], ["O", 0.622, 0.6356, 0.455], ["Dy", 0.1051, 0.9062, 0.6915], ["O", 0.1507, 0.2139, 0.6422], ["Si", 0.0316, 0.6782, 0.607], ["O", 0.9274, 0.8094, 0.7241], ["O", 0.7368, 0.538, 0.6566], ["O", 0.6304, 0.1271, 0.9846], ["O", 0.9806, 0.1669, 0.889], ["O", 0.6081, 0.432, 0.7146], ["O", 0.1038, 0.6315, 0.8944], ["O", 0.3723, 0.0165, 0.553], ["O", 0.9858, 0.4702, 0.4708], ["O", 0.4747, 0.9492, 0.4777], ["O", 0.3727, 0.8489, 0.9843], ["Dy", 0.2584, 0.6272, 0.5033], ["O", 0.0508, 0.1596, 0.9734], ["O", 0.5125, 0.4394, 0.8808], ["Dy", 0.3692, 0.7136, 0.752], ["Si", 0.4121, 0.145, 0.5759], ["O", 0.6341, 0.1058, 0.4537], ["Dy", 0.5412, 0.9673, 0.646], ["Dy", 0.0412, 0.0972, 0.5936], ["O", 0.4879, 0.6384, 0.7998], ["Dy", 0.2749, 0.0033, 0.4916], ["O", 0.8148, 0.7465, 0.4817], ["Dy", 0.964, 0.8698, 0.5132], ["Dy", 0.6798, 0.2466, 0.716], ["Dy", 0.8469, 0.4105, 0.6148], ["Dy", 0.1419, 0.2401, 0.8543], ["O", 0.9509, 0.948, 0.4544], ["O", 0.886, 0.0007, 0.8216], ["O", 0.1353, 0.6259, 0.4419], ["O", 0.7757, 0.1494, 0.7637], ["Dy", 0.248, 0.7299, 0.9255], ["O", 0.8347, 0.2758, 0.6667], ["O", 0.2465, 0.7573, 0.6981], ["Si", 0.939, 0.8956, 0.85], ["O", 0.2128, 0.2912, 0.7161], ["O", 0.0752, 0.9232, 0.8676], ["O", 0.9686, 0.7641, 0.6422], ["Si", 0.5572, 0.3095, 0.899], ["Dy", 0.343, 0.6647, 0.6483], ["Dy", 0.2282, 0.907, 0.8208], ["O", 0.8607, 0.8885, 0.8929], ["O", 0.9247, 0.4985, 0.8706], ["Dy", 0.9004, 0.6363, 0.69], ["O", 0.4397, 0.1209, 0.6229], ["O", 0.1879, 0.9321, 0.947], ["Dy", 0.8839, 0.3267, 0.9069], ["O", 0.2577, 0.4727, 0.5436], ["O", 0.0596, 0.2513, 0.7951], ["O", 0.6348, 0.9756, 0.5801], ["O", 0.2202, 0.7151, 0.7981], ["O", 0.5991, 0.9621, 0.8705], ["Dy", 0.0015, 0.0085, 0.9304], ["Si", 0.1702, 0.171, 0.6899], ["Dy", 0.9365, 0.3471, 0.5173], ["O", 0.2614, 0.0577, 0.701], ["O", 0.3038, 0.2231, 0.4769], ["Dy", 0.7252, 0.5989, 0.5188]]}, "structure_after_r2scan": {"lattice_angstrom": [[11.106, 0.0, 0.0], [0.0, 11.106, 0.0], [0.0, 0.0, 32.456]], "sites_fractional": [["Si", 0.0186, 0.0137, 0.42], ["Ge", 0.2405, 0.2168, 0.4241], ["Si", 0.024, 0.5137, 0.4281], ["Ge", 0.2203, 0.7442, 0.4214], ["Si", 0.5252, 1.0, 0.4316], ["Ge", 0.7334, 0.2126, 0.4346], ["Si", 0.5366, 0.5011, 0.4525], ["Ge", 0.7448, 0.7269, 0.4296], ["Si", 0.127, 0.3728, 0.3863], ["Ge", 0.3896, 0.1105, 0.3844], ["Si", 0.1118, 0.8729, 0.3773], ["Ge", 0.3961, 0.6208, 0.3915], ["Si", 0.6144, 0.3711, 0.3964], ["Ge", 0.8791, 0.1317, 0.384], ["Si", 0.6275, 0.8691, 0.3871], ["Ge", 0.8804, 0.6149, 0.3849], ["Si", 0.0036, 0.2542, 0.3419], ["Ge", 0.2494, 0.9977, 0.3405], ["Si", 0.9934, 0.743, 0.3395], ["Ge", 0.2552, 0.5068, 0.3448], ["Si", 0.5046, 0.2518, 0.3446], ["Ge", 0.7489, 0.9989, 0.3432], ["Si", 0.5004, 0.7495, 0.3431], ["Ge", 0.7402, 0.4898, 0.3455], ["Si", 0.1223, 0.125, 0.2994], ["Ge", 0.3778, 0.375, 0.2994], ["Si", 0.1223, 0.625, 0.2994], ["Ge", 0.3778, 0.875, 0.2994], ["Si", 0.6223, 0.125, 0.2994], ["Ge", 0.8778, 0.375, 0.2994], ["Si", 0.6223, 0.625, 0.2994], ["Ge", 0.8778, 0.875, 0.2994], ["Si", 0.0027, 0.0, 0.2566], ["Ge", 0.2472, 0.25, 0.2566], ["Si", 0.0027, 0.5, 0.2566], ["Ge", 0.2472, 0.75, 0.2566], ["Si", 0.5027, 0.0, 0.2566], ["Ge", 0.7472, 0.25, 0.2566], ["Si", 0.5027, 0.5, 0.2566], ["Ge", 0.7472, 0.75, 0.2566], ["Si", 0.1223, 0.375, 0.2139], ["Ge", 0.3778, 0.125, 0.2139], ["Si", 0.1223, 0.875, 0.2139], ["Ge", 0.3778, 0.625, 0.2139], ["Si", 0.6223, 0.375, 0.2139], ["Ge", 0.8778, 0.125, 0.2139], ["Si", 0.6223, 0.875, 0.2139], ["Ge", 0.8778, 0.625, 0.2139], ["Si", 0.0027, 0.25, 0.1711], ["Ge", 0.2472, 0.0, 0.1711], ["Si", 0.0027, 0.75, 0.1711], ["Ge", 0.2472, 0.5, 0.1711], ["Si", 0.5027, 0.25, 0.1711], ["Ge", 0.7472, 0.0, 0.1711], ["Si", 0.5027, 0.75, 0.1711], ["Ge", 0.7472, 0.5, 0.1711], ["Si", 0.1223, 0.125, 0.1283], ["Ge", 0.3778, 0.375, 0.1283], ["Si", 0.1223, 0.625, 0.1283], ["Ge", 0.3778, 0.875, 0.1283], ["Si", 0.6223, 0.125, 0.1283], ["Ge", 0.8778, 0.375, 0.1283], ["Si", 0.6223, 0.625, 0.1283], ["Ge", 0.8778, 0.875, 0.1283], ["Si", 0.0016, 0.0011, 0.0864], ["Ge", 0.2478, 0.2483, 0.0809], ["Si", 0.0057, 0.4979, 0.0842], ["Ge", 0.2447, 0.7514, 0.0864], ["Si", 0.4948, 0.0089, 0.0844], ["Ge", 0.7415, 0.2555, 0.0872], ["Si", 0.5057, 0.4985, 0.0855], ["Ge", 0.747, 0.7487, 0.0839], ["Si", 0.1242, 0.3769, 0.0368], ["Ge", 0.3738, 0.1254, 0.0324], ["Si", 0.11, 0.869, 0.0432], ["Ge", 0.3887, 0.6332, 0.0463], ["Si", 0.6207, 0.3738, 0.04], ["Ge", 0.8792, 0.1355, 0.0482], ["Si", 0.619, 0.8844, 0.0448], ["Ge", 0.88, 0.6197, 0.041], ["Si", 0.9758, 0.2616, 0.0003], ["Ge", 0.2486, 0.9579, 0.9954], ["Si", 0.016, 0.7259, 0.9979], ["Ge", 0.2532, 0.5321, 0.0001], ["Si", 0.5311, 0.234, 0.9934], ["Ge", 0.7388, 0.0264, 0.0061], ["Si", 0.4833, 0.7792, 0.0029], ["Ge", 0.7686, 0.4794, 0.9966], ["Dy", 0.249, 0.854, 0.5819], ["Dy", 0.1978, 0.3462, 0.6002], ["Dy", 0.6767, 0.0261, 0.8149], ["O", 0.1272, 0.4461, 0.829], ["O", 0.3442, 0.7342, 0.5331], ["O", 0.1952, 0.8182, 0.4703], ["O", 0.1301, 0.9614, 0.5378], ["O", 0.6594, 0.6934, 0.8859], ["O", 0.132, 0.9334, 0.6255], ["O", 0.9178, 0.7239, 0.833], ["O", 0.091, 0.9015, 0.7702], ["O", 0.5948, 0.4365, 0.4943], ["O", 0.7058, 0.8219, 0.654], ["Dy", 0.3469, 0.491, 0.8284], ["Dy", 0.3902, 0.3667, 0.7054], ["Dy", 0.7079, 0.8297, 0.7221], ["Dy", 0.534, 0.767, 0.8308], ["O", 0.671, 0.0882, 0.6602], ["O", 0.4779, 0.1926, 0.7166], ["O", 0.3303, 0.5584, 0.9524], ["Si", 0.0612, 0.4724, 0.8736], ["O", 0.425, 0.7946, 0.6106], ["Dy", 0.4068, 0.3323, 0.5159], ["O", 0.302, 0.4697, 0.7567], ["Dy", 0.6649, 0.8723, 0.9198], ["O", 0.3246, 0.287, 0.8258], ["O", 0.1736, 0.6689, 0.6009], ["O", 0.9905, 0.5222, 0.6221], ["Dy", 0.0186, 0.7011, 0.7748], ["O", 0.8814, 0.0208, 0.6293], ["O", 0.4694, 0.1828, 0.8793], ["O", 0.7698, 0.1971, 0.5905], ["O", 0.8749, 0.9716, 0.5473], ["O", 0.9635, 0.7054, 0.5617], ["Dy", 0.8542, 0.6465, 0.9], ["Dy", 0.8005, 0.8358, 0.5974], ["Si", 0.6299, 0.5354, 0.6922], ["O", 0.1341, 0.0926, 0.44], ["O", 0.7972, 0.2175, 0.4857], ["O", 0.3842, 0.6839, 0.8815], ["O", 0.4915, 0.5891, 0.6866], ["Dy", 0.9606, 0.0647, 0.765], ["O", 0.7319, 0.536, 0.9473], ["O", 0.0024, 0.5354, 0.7365], ["O", 0.8001, 0.9773, 0.959], ["O", 0.1404, 0.6494, 0.9864], ["Dy", 0.4103, 0.0225, 0.7414], ["O", 0.6753, 0.7039, 0.5572], ["O", 0.4883, 0.1097, 0.8018], ["O", 0.3858, 0.8546, 0.786], ["O", 0.8767, 0.3588, 0.9795], ["Dy", 0.5162, 0.8131, 0.5476], ["Si", 0.7903, 0.132, 0.6362], ["O", 0.5231, 0.1791, 0.5438], ["O", 0.7097, 0.6301, 0.7199], ["O", 0.6891, 0.2719, 0.8963], ["O", 0.6515, 0.858, 0.787], ["O", 0.3086, 0.4399, 0.6471], ["O", 0.3951, 0.4988, 0.4697], ["O", 0.9573, 0.7572, 0.9538], ["O", 0.0194, 0.2755, 0.5731], ["O", 0.5047, 0.3022, 0.9496], ["Dy", 0.1194, 0.3893, 0.7599], ["O", 0.3079, 0.2164, 0.565], ["O", 0.2786, 0.0685, 0.8417], ["O", 0.0372, 0.0787, 0.7033], ["O", 0.8233, 0.4361, 0.5489], ["O", 0.526, 0.9064, 0.709], ["O", 0.0891, 0.3499, 0.8994], ["Dy", 0.5239, 0.5816, 0.9199], ["Dy", 0.7079, 0.0941, 0.5378], ["Si", 0.3952, 0.1606, 0.8361], ["O", 0.5597, 0.7409, 0.9626], ["O", 0.6253, 0.6248, 0.453], ["Dy", 0.0969, 0.8774, 0.6879], ["O", 0.1488, 0.1848, 0.6399], ["Si", 0.0275, 0.6576, 0.6045], ["O", 0.9192, 0.7851, 0.7217], ["O", 0.7292, 0.5107, 0.6541], ["O", 0.6277, 0.1278, 0.984], ["O", 0.9705, 0.1345, 0.8818], ["O", 0.6014, 0.4038, 0.712], ["O", 0.0989, 0.6005, 0.8936], ["O", 0.3778, 0.989, 0.5492], ["O", 0.9634, 0.4646, 0.4701], ["O", 0.4553, 0.9377, 0.4695], ["O", 0.3632, 0.8444, 0.9833], ["Dy", 0.2546, 0.5987, 0.5029], ["O", 0.0, 0.1721, 0.9623], ["O", 0.4964, 0.4214, 0.88], ["Dy", 0.3515, 0.6807, 0.7511], ["Si", 0.416, 0.1176, 0.5725], ["O", 0.6262, 0.0944, 0.4505], ["Dy", 0.5416, 0.9384, 0.643], ["Dy", 0.0377, 0.0714, 0.5912], ["O", 0.471, 0.6067, 0.799], ["Dy", 0.2704, 0.9983, 0.4904], ["O", 0.8212, 0.7367, 0.4779], ["Dy", 0.9764, 0.8516, 0.5089], ["Dy", 0.6693, 0.2152, 0.7121], ["Dy", 0.8438, 0.3874, 0.6128], ["Dy", 0.1313, 0.2143, 0.85], ["O", 0.9414, 0.9566, 0.456], ["O", 0.8754, 0.9638, 0.818], ["O", 0.1293, 0.6106, 0.4427], ["O", 0.763, 0.1017, 0.7569], ["Dy", 0.2305, 0.7147, 0.9234], ["O", 0.8307, 0.2498, 0.6638], ["O", 0.24, 0.7299, 0.6943], ["Si", 0.9271, 0.8632, 0.8489], ["O", 0.2044, 0.2641, 0.714], ["O", 0.0641, 0.8886, 0.8666], ["O", 0.9694, 0.7443, 0.6405], ["Si", 0.546, 0.2939, 0.8993], ["Dy", 0.3364, 0.6365, 0.6456], ["Dy", 0.2178, 0.8789, 0.8187], ["O", 0.8467, 0.8633, 0.8912], ["O", 0.9119, 0.4701, 0.8749], ["Dy", 0.8915, 0.6142, 0.6866], ["O", 0.4387, 0.0908, 0.6195], ["O", 0.1753, 0.9307, 0.9472], ["Dy", 0.8844, 0.2878, 0.9098], ["O", 0.262, 0.4459, 0.5424], ["O", 0.0484, 0.2208, 0.7905], ["O", 0.6366, 0.9475, 0.5764], ["O", 0.2044, 0.6859, 0.7965], ["O", 0.5855, 0.9359, 0.8671], ["Dy", 0.9869, 0.9866, 0.9278], ["Si", 0.1641, 0.1427, 0.688], ["Dy", 0.9365, 0.3246, 0.5151], ["O", 0.2548, 0.0292, 0.699], ["O", 0.3038, 0.2147, 0.4748], ["Dy", 0.7407, 0.5796, 0.5143]]}, "definitions": "The barrier for holes is the channel's valence edge less the insulator's, and that for electrons is the insulator's conduction edge less the channel's. By our own rule, the glass's valence edge passes over one filled level for every 20 anions, which in oxides usually puts it 0.2 to 0.7 eV under the highest, and with nitrogen can put it further. Its conduction edge passes over up to as many empty levels that are spread over fewer than ten atoms.", "run_times": ["r²SCAN and HSE06 on the channel's crystal in our DFT code (8 atoms): 40 s on 16 vCPUs (AMD EPYC).", "melt, quench and vibrations of the glass with PET-MAD, 6 runs (104 atoms): 2,718 to 3,386 s each on 4 vCPUs (AMD EPYC).", "r²SCAN relaxation of the glass in our DFT code, 6 runs (104 atoms): 102 to 587 s each on 16 vCPUs (AMD EPYC, Intel Xeon).", "levels of the glass in our DFT code, once with HSE06 and twice with dielectric-dependent PBE0, 6 runs (104 atoms): 257 to 673 s each on 16 vCPUs (AMD EPYC, Intel Xeon).", "melt and quench of the insulator on the channel with PET-MAD, 10 runs (221 atoms): 556 to 2,001 s each on 16 vCPUs (AMD EPYC, Intel Xeon).", "r²SCAN relaxation of the stack in our DFT code, 10 runs (221 atoms): 196 to 421 s each on 16 vCPUs (AMD EPYC, Intel Xeon)."]}